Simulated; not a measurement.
{"series": "Al(CH3)(Cp)* (Cp is cyclopentadienyl, C5H5), on the clean faces of conductors", "what_changes": "the face", "about": "These values are gathered from the members' own records, and the series may have further members that aren't given here. A pair of members is compared in the methods that have both. The methods disagree on it if two put it in opposite orders, each by more than any stated margin, and it's otherwise too close to tell if one is within that margin. Signs are counted likewise. A percentage is null where the mean size is within the margin. Agreement between methods doesn't show that they're right.", "quantities": [{"quantity": "the energy of Al(solid) + 6 CH4(g) → Al(CH3)(Cp)* + 8 H2(g), in eV", "methods_and_checks": ["Plane-wave PAW DFT. rev-vdW-DF2 made the structures and vibrations, from starts that learned potentials proposed, and r²SCAN+rVV10, optB88-vdW and RPBE are single points on those structures. optB88-vdW is close kin to rev-vdW-DF2, so their agreement shows little, and RPBE has no dispersion, so it binds large fragments too weakly. A star marks what is adsorbed. Each fragment is alone in its cell on a clean face, where a film that grows is crowded and rough. Energies are electronic, with no zero-point energy unless they say so. Against 9 binding energies of H, O and small molecules on Ru, Rh and Ir, derived from measurements, the mean absolute error was 0.33 eV (29% of the mean size) in rev-vdW-DF2, 0.49 (43%) in r²SCAN+rVV10, 0.33 (29%) in optB88-vdW and 0.29 (25%) in RPBE. In rev-vdW-DF2, all of them were too strong. RPBE's error is mostly that of NH₃ and two alkanes, which it binds too weakly or not at all. In rev-vdW-DF2, 7 differences between them of over 0.2 eV (0.61 on average) were 25% off, and 100% had the right sign. So rev-vdW-DF2 missed our pass mark (0.2 eV and 25%, with differences under 50% off and 85% right in sign). Trends between faces are barely tested. No measured case had a halogen, a precursor or a large ligand, or was on Mo or a compound. In all 26 whole reactions that were checked against tabulated enthalpies (of metal halides, carbonyls and RuO₄), all four methods put the way from the gaseous precursor to the film too far uphill, by a mean 1.6 to 1.9 eV a molecule (47% to 57% of the mean size). Their spread doesn't show this error, and how it's shared among the steps is unknown."], "members": [{"member": "Al₃Sc(111)", "rev-vdW-DF2": 5.33, "r²SCAN+rVV10": 6.1, "optB88-vdW": 5.15, "RPBE": 7.05}, {"member": "Al₃Ta(110)", "rev-vdW-DF2": 5.42, "r²SCAN+rVV10": 6.15, "optB88-vdW": 5.32, "RPBE": 7.1}, {"member": "Al₃Ti(110)", "rev-vdW-DF2": 5.24, "r²SCAN+rVV10": 5.98, "optB88-vdW": 5.12, "RPBE": 6.9}, {"member": "CoAl(110)", "note": "It has a ring that lies on the slab, and holds its Al by only one carbon, so it's well on the way to splitting.", "rev-vdW-DF2": 3.59, "r²SCAN+rVV10": 3.94, "optB88-vdW": 3.67, "RPBE": 5.77}, {"member": "D0₂₃-ZrAl₃(110)", "note": "In DFT 2 of its 5 starts didn't stay whole, and the lowest of those became Al(CH3)* + (Cp)*, so this minimum may be a high and short-lived one, whose energy is no guide to how strongly the face binds it.", "rev-vdW-DF2": 5.28, "r²SCAN+rVV10": 6.03, "optB88-vdW": 5.16, "RPBE": 6.88}, {"member": "IrAl(110)", "note": "It has a ring that lies on the slab, and holds its Al by only one carbon, so it's well on the way to splitting.", "rev-vdW-DF2": 3.29, "r²SCAN+rVV10": 3.6, "optB88-vdW": 3.4, "RPBE": 5.41}, {"member": "NiAl(100)", "note": "It has a ring that lies on the slab, and holds its Al by only one carbon, so it's well on the way to splitting.", "rev-vdW-DF2": 4.3, "r²SCAN+rVV10": 5.15, "optB88-vdW": 4.05, "RPBE": 6.15}, {"member": "NiAl(110)", "rev-vdW-DF2": 5.24, "r²SCAN+rVV10": 5.89, "optB88-vdW": 5.07, "RPBE": 6.95}, {"member": "Ni₂Al₃(10-11)", "rev-vdW-DF2": 5.23, "r²SCAN+rVV10": 5.95, "optB88-vdW": 5.04, "RPBE": 6.99}, {"member": "RhAl(110)", "note": "It has a ring that lies on the slab, and holds its Al by only one carbon, so it's well on the way to splitting.", "rev-vdW-DF2": 3.91, "r²SCAN+rVV10": 4.37, "optB88-vdW": 3.96, "RPBE": 6.05}, {"member": "RuAl(100)", "rev-vdW-DF2": 5.45, "r²SCAN+rVV10": 6.27, "optB88-vdW": 5.3, "RPBE": 7.26}, {"member": "RuAl(110)", "note": "It has a ring that lies on the slab, and holds its Al by only one carbon, so it's well on the way to splitting. In DFT 1 of its 5 starts didn't stay whole, and the lowest of those became Al(CH3)* + (Cp)*, so this minimum may be a high and short-lived one, whose energy is no guide to how strongly the face binds it.", "rev-vdW-DF2": 3.67, "r²SCAN+rVV10": 4.27, "optB88-vdW": 3.7, "RPBE": 5.87}, {"member": "γ-TiAl(110)", "rev-vdW-DF2": 5.26, "r²SCAN+rVV10": 5.93, "optB88-vdW": 5.14, "RPBE": 6.88}, {"member": "η₂-CuAl(001)", "rev-vdW-DF2": 5.41, "r²SCAN+rVV10": 6.34, "optB88-vdW": 5.12, "RPBE": 7.24}, {"member": "θ-CuAl₂(001)", "rev-vdW-DF2": 5.61, "r²SCAN+rVV10": 6.39, "optB88-vdW": 5.36, "RPBE": 7.22}, {"member": "θ-CuAl₂(101)", "rev-vdW-DF2": 5.46, "r²SCAN+rVV10": 6.02, "optB88-vdW": 5.3, "RPBE": 7.11}], "agreement": {"margin": 0.05, "all methods but RPBE": {"on_each_member's_sign": {"agree": 16, "disagree": 0}, "on_each_pair's_order": {"agree": 89, "disagree": 4, "too_close_to_tell": 27}}, "all methods": {"on_each_member's_sign": {"agree": 16, "disagree": 0}, "on_each_pair's_order": {"agree": 88, "disagree": 9, "too_close_to_tell": 23}}, "r²SCAN+rVV10 against rev-vdW-DF2": {"on_each_member's_sign": {"agree": 16, "disagree": 0}, "on_each_pair's_order": {"agree": 98, "disagree": 1, "too_close_to_tell": 21}, "mean_difference": 0.668, "mean_absolute_difference_as_percent_of_the_mean_size": 13.8, "mean_absolute_difference_in_changes_between_members_as_percent_of_their_mean_size": 23.5}, "optB88-vdW against rev-vdW-DF2": {"on_each_member's_sign": {"agree": 16, "disagree": 0}, "on_each_pair's_order": {"agree": 94, "disagree": 0, "too_close_to_tell": 26}, "mean_difference": -0.114, "mean_absolute_difference_as_percent_of_the_mean_size": 3.1, "mean_absolute_difference_in_changes_between_members_as_percent_of_their_mean_size": 16.4}, "RPBE against rev-vdW-DF2": {"on_each_member's_sign": {"agree": 16, "disagree": 0}, "on_each_pair's_order": {"agree": 100, "disagree": 0, "too_close_to_tell": 20}, "mean_difference": 1.82, "mean_absolute_difference_as_percent_of_the_mean_size": 37.5, "mean_absolute_difference_in_changes_between_members_as_percent_of_their_mean_size": 28.6}}}]}